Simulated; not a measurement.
{"formula": "RaRe2O6", "space_group": "Cmmm", "property": "band gap", "method": {"name": "HSE06, without phonons or spin–orbit coupling, but for the values that name the coupling", "program": "dft", "known_error": "In our tests HSE06 closed several narrow gaps, of up to 0.3 eV, and an optical one of 0.75 eV. A zero can also be false where the real crystal has a lower symmetry."}, "notes": ["The calculation keeps the crystal's symmetry, so it could miss a gap that needs orbitals or charges to order, or atoms to pair.", "The remaining notes are on the crystal's structure and ground state.", "Nearly all the compounds of Ra from which the hull is built are copies of like elements' compounds, so a missing competing phase is likelier than usual."], "structure": {"cell": {"a": 6.106, "b": 10.769, "c": 3.854}, "sites": [["Ra", "2a", 0, 0, 0], ["Re", "4j", 0, 0.3534, 0.5], ["O", "4f", 0.25, 0.25, 0.5], ["O", "4h", 0.2998, 0, 0.5], ["O", "4i", 0, 0.3539, 0]], "relaxed_in": "r²SCAN", "starting_structure": "a guess, made by putting other elements into another crystal's structure, with its cell estimated from like compounds, by learned potentials and a fit to DFT's volumes"}, "values": {"band_gap_eV": 0.0, "band_gap_with_spin_orbit_eV": 0.0}, "ground_state": {"method": "r²SCAN", "program": "dft", "energy_above_hull_meV_per_atom": 40, "band_gap_eV": 0.0, "band_gap_with_spin_orbit_eV": 0.0, "magnetic_order": "none"}, "notes_on_the_results": {"notes": ["When HSE06 is made self-consistent with spin–orbit coupling, there is still no gap."]}, "run_times": {"this_property": ["HSE06 single point with band energies (9 atoms, 175 k-points, bands at 7 k-points): 41 s on 16 vCPUs (Intel Xeon).", "HSE06 single point (9 atoms, 175 k-points): 19 s on 16 vCPUs (Intel Xeon).", "r²SCAN+SOC single point with band energies (9 atoms, 224 k-points, with a search for the band edges over many further k-points): 49 s on 16 vCPUs (AMD EPYC).", "HSE06+SOC single point with band energies (9 atoms, 175 k-points, bands at 3 k-points): 83 min on 32 vCPUs (AMD EPYC).", "Together these used 45 vCPU-hours."]}}